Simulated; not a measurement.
{"formula": "Yb2FeS4", "space_group": "Fd-3m", "property": "magnetic moments under pressure", "method": {"name": "r²SCAN, from cells of slightly less and more volume with the shape and atoms relaxed, at 0 K", "program": "dft", "known_error": "In our tests of r²SCAN on three strongly magnetic metals, the net moment's fall with pressure was within 12% of the measured one in two of them, but three times too small in YFe₂, and in 29 crystals whose d ln m/d ln V was 1 or more, another meta-GGA found no magnetic order in half, and typically differed by a factor of two in the rest."}, "notes": ["The values leave out spin–orbit coupling.", "The remaining notes are on the crystal's structure and ground state.", "r²SCAN binds trivalent Yb too weakly, by about 0.6 eV for each Yb atom beyond its usual error, and divalent YbCl₂ by 0.4, in our tests against measurement. It also puts Yb's filled 4f levels too high, which narrows the gap of a compound of divalent Yb or closes it.", "r²SCAN can give a metal moments that are too large, or that the real one lacks, and can choose the wrong order."], "caution": "Some of these results are doubtful; see the notes after them.", "structure": {"origin_choice": 2, "cell": {"a": 10.84}, "sites": [["Yb", "16c", 0, 0, 0], ["Fe", "8b", 0.375, 0.375, 0.375], ["S", "32e", 0.2515, 0.2515, 0.2515]], "relaxed_in": "r²SCAN", "starting_structure": "a measured one from the Crystallography Open Database"}, "values": {"log_moment_slope_with_log_volume": null, "hydrostatic_bulk_modulus_GPa": null}, "ground_state": {"method": "r²SCAN", "program": "dft", "energy_above_hull_meV_per_atom": 46, "magnetic_order": "ferromagnetic"}, "notes_on_the_results": {"notes": ["Under pressure the energy jumps in a strained cell, as it does where the electrons end in another state, so the numbers that follow may be far off, and don't count as results. With 2% less and more volume (steps of 0.02 in ln V), and the shape and atoms relaxed, in the same magnetic order, the pressure changes by +1.51 and −1.34 GPa, which is a bulk modulus of 71.3 GPa. The integral of the spin density's size, which is 0.86 μB per atom, changes by −0.01% when squeezed and by −5.32% when stretched, but some spins turn over, so no slope is given.", "Its elastic constants didn't settle whether the structure is mechanically stable, and these results are for it with its symmetry kept.", "The remaining notes are on the crystal's structure and ground state.", "With an open 4f shell on Yb, the crystal may really have a gap: in our tests r²SCAN left none in NaYbS₂, to which HSE06 gave 2.2 eV.", "Spin–orbit coupling takes the ground state's density of states at the Fermi level from 1.01 to 1.45 per eV per atom. So large a change may come from a sharp peak, and is then unreliable."]}, "run_times": {"this_property": ["r²SCAN relaxation in a fixed cell, 3 runs (14 atoms, 7×7×7 k-mesh, spin-polarised): from 50 s (2 steps) to 68 s (3 steps) on 16 vCPUs (AMD EPYC), summing to 2.8 min."]}}